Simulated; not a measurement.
{"title": "Al(CH₃)₂* → AlCH₃* + CH₃*, at two bonded surface atoms (In–CH₃ and P–Al(CH₃)₂) on InP(110)", "sort": "decomposition of an adsorbed fragment", "process": "epitaxy on InP from the vapour, or its doping, pretreatment or contamination", "equation": "Al(CH₃)₂* → AlCH₃* + CH₃*", "surface": "InP(110): unreconstructed, and the face of cleavage rather than the usual one of growth. It is clean but for the reacting site. The site is two bonded surface atoms (In and P), of which the first bears CH₃ and the second Al(CH₃)₂. In the equation, * marks a group on the surface.", "series": [{"series": "decomposition of an adsorbed fragment, as the reaction changes (crystal: InP; face: (110); cover of the other sites: none; site: two bonded surface atoms; group's atom: the anion; other atom's group: CH₃)", "what_changes": "the reaction", "here": "Al(CH₃)₂* → AlCH₃* + CH₃*, at two bonded surface atoms (In–CH₃ and P–Al(CH₃)₂)"}, {"series": "decomposition of an adsorbed fragment, as the crystal changes (reaction: Al(CH₃)₂* → AlCH₃* + CH₃*; face: (110); cover of the other sites: none; site: two bonded surface atoms; group's atom: the anion; other atom's group: CH₃)", "what_changes": "the crystal", "here": "InP, at two bonded surface atoms (In–CH₃ and P–Al(CH₃)₂)"}], "method": {"slab": "The slab has 5 atomic layers, and was built at the bulk's r²SCAN+rVV10 lattice constants. Its lowest layer is held, as is the underside's ending of H. The top's reconstruction and cover were chosen, and weren't tested against others. For this record DFT relaxed all but the 24 held atoms of the slab's 85 (AlIn₃₀P₃₀C₃H₂₁), in a periodic cell of 12.49 by 11.77 Å at 90° (1.47 nm²) that is 27.5 Å high.", "dft": "Plane-wave PAW DFT in our DFT code, with a cutoff of 510 eV (around which the plane waves fade out), a 2×2 mesh of k-points shifted from Γ by 0.5 and 0.5 of a step, Gaussian smearing of 0.02 eV and a dipole correction. Structures were converged on r²SCAN+rVV10's own forces, to 0.03 eV/Å unless a doubt says otherwise, by our optimiser, in which a learned potential only chooses the next point. Each energy is then a single point with a search for lower electronic states, magnetic ones included. The values in HSE06-D3(BJ), rev-vdW-DF2, RPBE and ωB97M-V are such single points on r²SCAN+rVV10's structures, and not those methods' own minima or saddles. RPBE has no dispersion term, so can put a state that dispersion binds, as it does a large adsorbed molecule, far too high.", "search": "Paths were searched with the potential PET-MAD (PET-MAD-S 1.6, learned from r²SCAN without spin), with D3(BJ) added. From 14 choices of reacting atoms it relaxed 104 poses with the bonds half made, tried to climb from 16 of them to saddles, and drove the bonds from 10 other starts, and found 10 paths, repeats included. The choices were of these sorts: the group's CH₃ moves to a surface In atom that is bonded to its site, and its Al atom bonds to a surface In atom that is bonded to its site; the group's CH₃ moves to a surface In atom that is bonded to its site, and its Al atom bonds to a surface P atom that is two bonds from its site; the group's CH₃ moves to a surface P atom that is two bonds from its site, and its Al atom bonds to a surface In atom that is bonded to its site; the group's CH₃ moves to a surface P atom that is two bonds from its site, and its Al atom bonds to a surface P atom that is two bonds from its site; the group's CH₃ moves to a surface In atom that is three or more bonds from its site, and its Al atom bonds to a surface In atom that is bonded to its site; the group's CH₃ moves to a surface In atom that is three or more bonds from its site, and its Al atom bonds to a surface P atom that is two bonds from its site. 3 of the lowest paths were then tried in DFT. The record gives one that runs downhill from the gas if there is one, and otherwise the lowest, preferring those without side reactions. Each saddle has a negative curvature in DFT, and was followed down on both sides. A lower path, or another reaction altogether, may exist.", "zero_point_terms": "They are harmonic, from the vibrations of 15 atoms at and around the reacting bonds, with all the others held. Each is for r²SCAN+rVV10's own states, and needn't suit a method whose value is between others.", "warnings": "The optimiser's points go through the program's interface for dynamics, which can warn of a trajectory's energy whenever the search jumps to an unrelated structure. A real change of electronic state at a given structure shows against its single point, and is then listed as a doubt."}, "known_errors": ["This sort of step missed our check against measurements. Against a barrier that we estimated from the measured lifetime of SiH₃ on Si(001) and an assumed prefactor, with zero-point terms added and the lowest of our mechanisms, r²SCAN+rVV10 was 0.34 eV too low (36% of its size). On the same structures the error was 0.34 eV (37%) in HSE06-D3(BJ), 0.53 eV (56%) in rev-vdW-DF2, 0.40 eV (43%) in RPBE.", "In 94 random steps of this kind, a second search with two to four times the tries found a path more than 0.1 eV lower, or one with no barrier, in 6, where barriers averaged 1.0 eV. Six slower ones hadn't ended, and neither search can find a mechanism that wasn't among its routes.", "On our structures, mostly of non-metals, VASP's single points repeated 133 of r²SCAN+rVV10's barriers to 0.008 eV on average (1% of their mean size), and 159 reaction energies to 0.012 eV (1%). A finer k-mesh moved such values by under 0.01 eV on average (under 1%), and by 0.17 eV at most.", "Energies are electronic ones, extrapolated to no smearing, with no zero-point, thermal or entropy terms and no spin–orbit coupling. They hold for this slab and coverage, and the slab's size wasn't varied for this case."], "doubts": ["Some of these results are doubtful; see the notes after them."], "reacting_bonds": {"site_and_mechanism": "the group's CH₃ moves to a surface In atom that is bonded to its site, and its Al atom bonds to a surface P atom that is two bonds from its site", "bonds_to_form": ["C82–In7", "Al77–P6"], "bonds_to_break": ["Al77–C82"]}, "outcome": "One saddle was found on the path.", "values": [{"quantity": "barrier", "definition": "The energy of the saddle less that of the surface before the step.", "eV": {"r²SCAN+rVV10": 0.75, "HSE06-D3(BJ)": 0.73, "rev-vdW-DF2": 0.72, "RPBE": 0.69, "ωB97M-V": 0.73}, "agreement": "The slab's 4 methods with dispersion span 0.03 eV, or 4% of r²SCAN+rVV10's value.", "zero_point_term_to_add_eV": {"r²SCAN+rVV10": -0.01}}, {"quantity": "reverse barrier", "definition": "The energy of the saddle less that of the path's end.", "eV": {"r²SCAN+rVV10": 0.33, "HSE06-D3(BJ)": 0.34, "rev-vdW-DF2": 0.29, "RPBE": 0.17, "ωB97M-V": 0.28}, "agreement": "The slab's 4 methods with dispersion span 0.06 eV, or 18% of r²SCAN+rVV10's value.", "zero_point_term_to_add_eV": {"r²SCAN+rVV10": -0.01}}, {"quantity": "reaction energy", "definition": "The energy of the path's end less that of the surface before the step. It's negative where the step releases energy. The product is the minimum in which this path ends, and may not be the lowest.", "eV": {"r²SCAN+rVV10": 0.42, "HSE06-D3(BJ)": 0.39, "rev-vdW-DF2": 0.43, "RPBE": 0.52, "ωB97M-V": 0.46}, "agreement": "The slab's 4 methods with dispersion agree on the sign, and span 0.07 eV, or 17% of r²SCAN+rVV10's value. RPBE, without dispersion, has the same sign as r²SCAN+rVV10.", "zero_point_term_to_add_eV": {"r²SCAN+rVV10": -0.01}}], "rate_constants": {"about": "log₁₀ of rates in s⁻¹ over one saddle at one site, by harmonic transition-state theory. Each takes its method's energies, and r²SCAN+rVV10's quantum vibrations of the atoms that the zero-point terms cover, with those under 50 cm⁻¹ raised to that. The spread is that of the methods with dispersion. It isn't the whole error, since tunnelling, other paths, anharmonic motion and the other atoms' entropy are left out. None is given where a barrier is too low for the theory, or from a molecule that the method binds by under 3kT. They haven't been checked against measurements, and aren't rates of growth or etching.", "tables": [{"of": "From the surface before the step over the saddle.", "rates": [{"celsius": 400, "log10_per_second": {"r²SCAN+rVV10": 7.0, "HSE06-D3(BJ)": 7.2, "rev-vdW-DF2": 7.3, "RPBE": 7.5, "ωB97M-V": 7.2}, "spread_in_decades": 0.3}, {"celsius": 550, "log10_per_second": {"r²SCAN+rVV10": 8.1, "HSE06-D3(BJ)": 8.2, "rev-vdW-DF2": 8.2, "RPBE": 8.4, "ωB97M-V": 8.2}, "spread_in_decades": 0.1}, {"celsius": 700, "log10_per_second": {"r²SCAN+rVV10": 8.8, "HSE06-D3(BJ)": 8.9, "rev-vdW-DF2": 8.9, "RPBE": 9.1, "ωB97M-V": 8.9}, "spread_in_decades": 0.1}]}, {"of": "Backwards from the path's end over the saddle.", "rates": [{"celsius": 400, "log10_per_second": {"r²SCAN+rVV10": 9.8, "HSE06-D3(BJ)": 9.8, "rev-vdW-DF2": 10.1, "RPBE": 11.0, "ωB97M-V": 10.2}, "spread_in_decades": 0.4}, {"celsius": 550, "log10_per_second": {"r²SCAN+rVV10": 10.3, "HSE06-D3(BJ)": 10.2, "rev-vdW-DF2": 10.5, "RPBE": 11.3, "ωB97M-V": 10.6}, "spread_in_decades": 0.4}, {"celsius": 700, "log10_per_second": {"r²SCAN+rVV10": 10.6, "HSE06-D3(BJ)": 10.5, "rev-vdW-DF2": 10.8, "RPBE": 11.4, "ωB97M-V": 10.9}, "spread_in_decades": 0.4}]}]}, "notes": ["A separate search over sites and conformers found no product of this equation alone that lies more than 0.05 eV below this path's."], "states": {"about": "All of these are r²SCAN+rVV10's, unless a key names another method. An atom's number is its place in the cell, and a bonded neighbour is any atom within about 1.3 times the sum of the covalent radii, which at a saddle can be a mere contact. Energies count from the surface before the step, with any arriving gas far away. An imaginary wavenumber is from DFT's curvature along a direction that the optimiser's model gave, so its size is a lower limit. A slab's gap and edges are those of the whole thin slab at its k-points, surface states and underside included, so they aren't the material's own. Those points omit Γ, so they can overstate even the slab's gap, and serve only to compare states. The dipole is the whole cell's, and is positive where its positive end is on top.", "in_order": [{"state": "the surface before the step", "is": "a minimum", "energy_eV": 0.0, "lengths_Å": {"C82–In7": 3.95, "Al77–P6": 2.58, "Al77–C82": 1.95}, "bonded_neighbours_Å": {"P6": "In7 2.51, In9 2.58, In18 2.60, Al77 2.58", "In7": "P19 2.43, P4 2.50, P6 2.51", "Al77": "C82 1.95, C78 1.98, P4 2.48, P6 2.58", "C82": "H83 1.09, H84 1.09, H85 1.09, Al77 1.95"}, "bader_charges_e": {"P6": -1.16, "In7": 0.86, "Al77": 2.3, "C82": -0.73}, "gap_eV": {"r²SCAN+rVV10": 2.02, "HSE06-D3(BJ)": 2.45}, "band_edges_from_the_vacuum_eV": {"r²SCAN+rVV10": {"highest_filled": -5.48, "lowest_empty": -3.46}, "HSE06-D3(BJ)": {"highest_filled": -5.72, "lowest_empty": -3.28}}, "dipole_e_Å": 0.09}, {"state": "the path's start", "is": "a minimum", "energy_eV": 0.0, "lengths_Å": {"C82–In7": 3.95, "Al77–P6": 2.58, "Al77–C82": 1.95}}, {"state": "the saddle", "is": "a saddle", "energy_eV": 0.75, "lengths_Å": {"C82–In7": 2.24, "Al77–P6": 2.4, "Al77–C82": 2.69}, "angles_deg": {"Al77–C82–In7": 67, "C82–Al77–P6": 86}, "imaginary_wavenumber_per_cm": 92, "bonded_neighbours_Å": {"P6": "Al77 2.40, In18 2.55, In9 2.58, In7 2.64", "In7": "C82 2.24, P19 2.44, P4 2.62, P6 2.64, Al77 2.76", "Al77": "C78 1.94, P4 2.37, P6 2.40, In7 2.76", "C82": "H85 1.09, H83 1.09, H84 1.10, In7 2.24"}, "bader_charges_e": {"P6": -1.34, "In7": 0.96, "Al77": 2.24, "C82": -0.44}, "gap_eV": {"r²SCAN+rVV10": 2.0, "HSE06-D3(BJ)": 2.42}, "dipole_e_Å": 0.26}, {"state": "the path's end", "is": "a minimum", "energy_eV": 0.42, "lengths_Å": {"C82–In7": 2.17, "Al77–P6": 2.41, "Al77–C82": 4.5}, "bonded_neighbours_Å": {"P6": "Al77 2.41, In18 2.56, In9 2.57, In7 2.62", "In7": "C82 2.17, P19 2.51, P4 2.60, P6 2.62", "Al77": "C78 1.96, P4 2.37, P6 2.41, P13 2.79", "C82": "H85 1.09, H83 1.09, H84 1.09, In7 2.17"}, "bader_charges_e": {"P6": -1.35, "In7": 1.04, "Al77": 2.22, "C82": -0.36}, "gap_eV": {"r²SCAN+rVV10": 1.93, "HSE06-D3(BJ)": 2.35}, "dipole_e_Å": 0.06, "other_bonds_since_the_reactants": "P13–Al77 formed"}]}, "structures": {"about": "Positions in Å of the reacting groups and the atoms that hold them, with the vacuum along +z. The slab is periodic in its plane, so two bonded atoms may be printed a cell apart. The minima and saddles are r²SCAN+rVV10's.", "the path's start": "P4 14.41 4.28 15.85; P6 10.58 4.28 15.83; In7 12.51 5.69 15.05; In9 8.26 5.36 15.45; P13 12.49 1.32 13.65; In18 10.45 2.82 13.69; P19 12.50 7.49 13.42; Al77 12.55 3.54 17.32; C78 12.49 1.56 17.47; C82 12.47 4.71 18.88; H83 12.45 5.77 18.61; H84 11.58 4.52 19.48; H85 13.34 4.56 19.52", "the saddle": "P4 14.41 4.29 15.77; P6 10.61 4.33 15.68; In7 12.55 6.10 15.45; In9 8.25 5.35 15.47; P13 12.49 1.32 13.64; In18 10.45 2.81 13.64; P19 12.51 7.49 13.45; Al77 12.49 3.89 17.10; C78 12.40 2.96 18.80; C82 12.48 6.53 17.65; H83 11.58 7.13 17.82; H84 12.44 5.72 18.40; H85 13.37 7.11 17.88", "the path's end": "P4 14.38 4.18 15.80; P6 10.60 4.26 15.70; In7 12.54 6.02 15.73; In9 8.24 5.24 15.45; P13 12.49 1.43 13.75; In18 10.39 2.89 13.55; P19 12.51 7.34 13.59; Al77 12.47 2.82 16.16; C78 12.37 1.49 17.60; C82 12.43 7.07 17.62; H83 11.43 7.49 17.74; H84 12.64 6.37 18.43; H85 13.16 7.88 17.64"}, "notes_on_the_results": {"doubts": ["As relaxed, the surface differs from the surface as it was built and described: it has gained 1 P–Al bond.", "The search met a form of the surface 0.23 eV below the one that it began from, and energies count from the lower. A state that doesn't share that form may be too high by about as much."]}, "run_times": ["relaxations with the learned potential PET-MAD and D3(BJ) (85 atoms): 79 s on 8 vCPUs (Intel Xeon).", "search for the step's paths with the learned potential PET-MAD and D3(BJ) (85 atoms): 1,389 s on 16 vCPUs (Intel Xeon).", "r²SCAN+rVV10 relaxation in our DFT code, with the learned potential PET-MAD choosing the steps, 5 runs (85 atoms): 47 to 217 s each on 16 vCPUs (AMD EPYC, Intel Xeon).", "r²SCAN+rVV10 single point in our DFT code, with a search for lower electronic states, 8 runs (85 atoms): 91 to 390 s each on 16 vCPUs (AMD EPYC, AMD EPYC 9755, Intel Xeon).", "r²SCAN+rVV10 search for saddles and their ends in our DFT code, with the learned potential PET-MAD choosing the steps (85 atoms): 3,422 s on 16 vCPUs (Intel Xeon).", "rev-vdW-DF2 single point in our DFT code, with a search for lower electronic states (85 atoms): 129 s on 16 vCPUs (AMD EPYC).", "RPBE single point in our DFT code, with a search for lower electronic states (85 atoms): 60 s on 16 vCPUs (AMD EPYC).", "HSE06-D3(BJ) single point in our DFT code, with a search for lower electronic states (85 atoms): 21 s on one H100.", "ωB97M-V single point in our DFT code, with a search for lower electronic states (85 atoms): 67 s on one H100.", "rev-vdW-DF2 single points on 2 structures in our DFT code, with a search for lower electronic states (85 atoms): 120 s on 16 vCPUs (AMD EPYC).", "RPBE single points on 2 structures in our DFT code, with a search for lower electronic states (85 atoms): 125 s on 16 vCPUs (AMD EPYC).", "HSE06-D3(BJ) single points on 2 structures in our DFT code, with a search for lower electronic states (85 atoms): 42 s on one H100.", "ωB97M-V single points on 2 structures in our DFT code, with a search for lower electronic states (85 atoms): 130 s on one H100.", "r²SCAN+rVV10 force constants by finite differences in our DFT code, 3 runs (85 atoms): 1,228 to 1,562 s each on 16 vCPUs (AMD EPYC).", "search for the lowest product with the learned potential PET-MAD and D3(BJ) (85 atoms): 303 s on 16 vCPUs (AMD EPYC)."]}